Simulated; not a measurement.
{"formula": "NiZnBi", "space_group": "P2_1/m", "property": "orbital make-up of the electronic states", "method": {"name": "r²SCAN, with Löwdin's projections of the states", "program": "our DFT code", "known_error": "In our tests on 61 crystals, our DFT code and VASP agreed within 0.05 eV on a centre and 1 point on a share nine times in ten, but another choice of orbitals often changes a share by 10 to 60% of itself, and typically moves a centre by 0.1 eV, or by 0.3 for an early metal's d and 0.7 for a metal's p."}, "notes": ["Our DFT code projects the states on free atoms' orbitals, made orthogonal by Löwdin's method, and our own script averages over energy, so counts and shares are approximate.", "A shell's centre is the mean energy of the middle 80% of its filled states, over all its element's atoms, and its marks are the means around their 10% and 90% points. Its count includes its share of the bonds, so a formally empty shell has one too.", "In our tests against measurement (in arXiv:1505.05245 and arXiv:2007.11150), r²SCAN put the d states of Zn and Cd 1.6 to 3.2 eV too high.", "Energies are from the Fermi level, and states are counted down to −12 eV, or −17 for Zn 3d, Bi 6s and Bi 6p. A shell may have gaps between its marks, so its centre is a mean and needn't be a level. Weight in a distant band can pull a mark far out, and the centre too.", "Densities of states are of both spins, and are converged to about 5%, except beside narrow peaks and in dips. Those at the Fermi level are averaged over about 0.1 eV, so beside a steep edge they take in its tail.", "The rest of the states lies in shells that aren't named, such as most elements' outer s, or in no orbital, as between the atoms. Most metals' empty p shells aren't projected on, so their neighbours' counts and shares take in part of that weight.", "These states are calculated without spin–orbit coupling, which would split Bi 6p."], "values": {"filled_shells": {"Ni 3d": {"electrons_per_atom": 9.0, "centre_eV": -1.77, "lower_mark_eV": -3.1, "upper_mark_eV": -0.8}, "Zn 3d": {"electrons_per_atom": 10.0, "centre_eV": -7.41, "lower_mark_eV": -7.9, "upper_mark_eV": -7.0}, "Bi 6s": {"electrons_per_atom": 1.9, "centre_eV": -11.11, "lower_mark_eV": -12.8, "upper_mark_eV": -5.2}, "Bi 6p": {"electrons_per_atom": 3.5, "centre_eV": -3.45, "lower_mark_eV": -7.1, "upper_mark_eV": -0.8}}, "states_at_the_fermi_level_per_eV_per_atom": 0.32, "mean_states_per_eV_per_atom_in_ranges_from_the_fermi_level": {"−1.5 to 0 eV": 1.08, "−0.3 to 0 eV": 0.39, "0 to 0.3 eV": 0.3, "0 to 1.5 eV": 0.35}, "shares_at_the_fermi_level_percent": {"Ni 3d": 39, "Bi 6p": 31, "Bi 6s": 3, "Zn 3d": 1, "the rest": 26}, "states_at_the_fermi_level_per_eV_per_atom_of_its_element": {"Ni 3d": 0.38, "Zn 3d": 0.006, "Bi 6s": 0.028, "Bi 6p": 0.3}}, "structure": {"cell": {"a": 5.028, "b": 4.174, "c": 5.397, "beta": 106.76}, "sites": [["Ni", "2e", 0.0926, 0.25, 0.3831], ["Zn", "2e", 0.6337, 0.25, 0.4869], ["Bi", "2e", 0.2085, 0.25, 0.9026]], "relaxed_in": "r²SCAN", "starting_structure": "a calculated one from the Alexandria database"}, "ground_state": {"method": "r²SCAN", "program": "our DFT code", "energy_above_hull_meV_per_atom": 134, "magnetic_order": "none"}, "notes_on_the_results": {"notes": ["Within 1.5 eV of the Fermi level the density of states, per eV and atom and averaged over about 0.1 eV, is highest (2.39) at −1.40 eV. It stays above half of that from −2.48 to −1.02 eV, which reaches beyond those 1.5 eV. Within 1.5 eV of the Fermi level it is lowest (0.30) at +0.15 eV."]}, "run_times": {"this_property": ["Our DFT code, r²SCAN single point with density of states (6 atoms, 504 k-points, 2,912-point k-mesh for the density of states): 29 s on 16 vCPUs (Intel Xeon)."]}}